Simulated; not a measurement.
{"formula": "CsNaPtCl6", "space_group": "P312", "property": "relaxed structure and formation energy", "method": {"name": "r²SCAN+rVV10", "program": "dft"}, "notes": ["A learned potential took the relaxation's first steps, and DFT finished it. No distortion of lower symmetry was looked for, except any that an order of spins or orbitals brings, so the crystal may be unstable against one.", "The values with spin–orbit coupling rest on a further run, with no atom moved. All the others leave it out.", "The hull is built from a list of measured and predicted phases of these elements, in the same method. Most of those were relaxed by a learned potential and then loosely by DFT, which in a few left the potential's cell as it was.", "In our tests the cohesive energies of 22 transition metals missed by 0.4 eV per atom on average, and a compound carries its elements' errors in proportion.", "The formation energy is relative to bcc Cs, bcc Na, fcc Pt and Cl₂ molecules.", "Our list of phases has no other structure of this formula, so none was compared.", "In our tests on compounds of Rh, Ir, Pd, Pt or Au with oxygen or a halogen, the gap in r²SCAN+rVV10 was typically 30 to 50% narrower than HSE06's, which may itself be too wide.", "With spin–orbit coupling a gap in r²SCAN+rVV10 is usually too narrow, so it needn't be nearer the real one than the gap without."], "structure": {"cell": {"a": 6.681, "c": 7.488}, "sites": [["Cs", "1a", 0, 0, 0], ["Na", "1d", "1/3", "2/3", 0.5], ["Pt", "1f", "2/3", "1/3", 0.5], ["Cl", "6l", 0.3862, 0.0467, 0.6815]], "relaxed_in": "r²SCAN+rVV10", "before_relaxation": {"source": "a calculated one from the Alexandria database", "space_group": "P312", "cell": {"a": 6.921, "c": 7.497}, "sites": [["Cs", "1a", 0, 0, 0], ["Na", "1d", "1/3", "2/3", 0.5], ["Pt", "1f", "2/3", "1/3", 0.5], ["Cl", "6l", 0.3943, 0.052, 0.682]]}}, "values": {"formation_energy_eV_per_atom": -1.397, "energy_above_hull_meV_per_atom": 89, "cohesive_energy_eV_per_atom": 3.16, "band_gap_eV": 2.53, "gap_is_direct": false, "least_direct_gap_eV": 2.56, "density_g_per_cm3": 3.23, "volume_Å3_per_atom": 32.16, "magnetic_order": "none", "formation_energy_with_spin_orbit_eV_per_atom": -1.404, "band_gap_with_spin_orbit_eV": 2.37, "least_direct_gap_with_spin_orbit_eV": 2.37, "dimensions_of_bonding": 3, "is_polar": false, "nearest_neighbours_Å": {"Pt–Cl": 2.33, "Na–Cl": 2.74, "Cs–Cl": 3.41}, "neighbours": {"Cs": "6 Cl at 3.41 Å", "Na": "6 Cl at 2.74 Å [NaCl₆ octahedron, angles 73 to 98°]", "Pt": "6 Cl at 2.33 Å [PtCl₆ octahedron]", "Cl": "1 Pt at 2.33 Å, 1 Na at 2.74 Å and 1 Cs at 3.41 Å"}, "shortest_distances_of_other_pairs_Å": {"Na–Pt": 3.86}, "lowest_mixture_of_other_formulas": [{"formula": "Cs2PtCl6", "space_group": "Fm-3m", "share_of_atoms": 0.5, "formation_energy_eV_per_atom": -1.592, "structure_is_from": "the Materials Project"}, {"formula": "Na2PtCl6", "space_group": "P2_1/c", "share_of_atoms": 0.5, "formation_energy_eV_per_atom": -1.381, "structure_is_from": "Alexandria"}], "energy_above_that_mixture_meV_per_atom": 89}, "notes_on_the_results": {"notes": ["Through its 6 Cl, Na shares edges with 3 Pt. Through its 6 Cl, Pt shares edges with 3 Na. That count leaves out Cs.", "No moments survive from a start with parallel spins.", "The band gap is indirect, from M to a point near k = (0.67, −0.33, 0.08). The least direct gap lies at a point near k = (0.67, −0.33, 0.08). Here k is in the reciprocal axes of the conventional cell."], "on_the_method": {"known_error": "On compounds with a large volume per atom in our tests, it missed measured formation enthalpies by 0.06 eV per atom and volumes by 1.7% on average. Its competing phases and elements may have used any of our builds. Put on one zero, their energies agreed within 0.13 meV per atom in nine of ten, but about one magnetic run in fifty ended in another state."}}, "run_times": {"relaxation_and_ground_state": ["The learned potential PET-MAD, first guess at the structure, which DFT may not use (9 atoms): 17 s on 4 vCPUs (Intel Xeon).", "r²SCAN+rVV10 single point, 3 runs (9 atoms): from 13 s (3×3×3 k-mesh) to 24 s (150 k-points) on 4 vCPUs (Intel Xeon), summing to 58 s.", "r²SCAN+rVV10 relaxation (9 atoms, 48 k-points, 5 steps): 21 s on 4 vCPUs (Intel Xeon).", "r²SCAN+rVV10 single point with band energies, 3 runs (9 atoms, 48 k-points): from 17 s (bands at 18 k-points) to 21 s (bands at 35 k-points) on 4 vCPUs (Intel Xeon), summing to 57 s.", "r²SCAN+rVV10+SOC single point with band energies, 2 runs (9 atoms, 3×3×3 k-mesh): 9 s (bands at 10 k-points) and 14 s (with a search for the band edges over many further k-points) on 16 vCPUs (Intel Xeon).", "Together these used 16 vCPU-minutes."]}}